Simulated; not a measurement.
{"material": "amorphous Y₀.₈Zr₀.₂O₁.₆ on GaN", "family": "amorphous insulators on GaN and silicon carbide", "design": {"channel": "GaN", "host": "Y", "guest": "Zr", "share": 0.2, "nitrogen": 0}, "what": "one periodic stack of amorphous Y₀.₈Zr₀.₂O₁.₆ and GaN(0001), with two interfaces", "formula": "Ga120Y32Zr8H18N120O73", "method": "Quenched from the melt with the learned potential PET-MAD, and partly relaxed in r²SCAN with the channel's inner planes held. The barriers use this stack's line-up, HSE06 edges for the channel, and dielectric-dependent PBE0 edges for the vibrating glass. The channel is two mirrored halves, whose backs are capped with hydrogen and face each other across a gap.", "check_against_measurements": {"summary": "Barriers for holes were compared with 18 photoemission values from three groups, mostly of simple oxides on GaN. A change of insulator within one group's values was 0.63 eV off, against 1.03 eV for predicting no change, but among the metal oxides alone it was hardly better than predicting no change. Barriers for electrons failed the same check (1.6 eV off, no better than no change), and oxynitrides, the interface's own dipole and the other properties are unchecked.", "properties": {"barrier for holes": {"bar": "missed, with an error in a change of 0.63 eV, where 0.5 was allowed and predicting no change gives 1.03", "least_change_taken_as_resolved": "0.65 eV"}}, "failed": {"barrier for electrons": "an error in a change of 1.63 eV, against a bar of 0.50 and 1.60 for predicting no change"}}, "known_limit": "Against 12 measured cases on GaN and SiC, ten of this method's conduction edges were within about 0.8 eV, as often high as low. MgO's was about 3 eV too low, and that of an oxide of Al and Ti 1.5 eV too high. So a change in the barrier for electrons between insulators was no better than predicting none.", "caveats": ["By our own rule, a cell is partly crystallised if its cations' strongest Bragg peak is over half a perfect crystal's. Glassy ones have 0.15 to 0.4 of it, and some lie between.", "The hybrid's gaps of these glasses can miss those of real films by about 2 eV either way. Silica's is 9.9 eV against a measured 8.9 (Afanas'ev and Stesmans, 2000), and MgO's barriers on GaN are 2.3 eV for holes and 0.1 for electrons, against a measured 1.2 and 2.8 (Supardan and colleagues, 2019)."], "quench_ps": 13.8, "partly_crystallised": false, "strongest_bragg_peak_of_the_cations": 0.331, "barriers_ev": {"electrons": 1.11, "holes": 1.341}, "r2scan_gap_at_one_k_point_ev": 2.322, "largest_force_left_ev_angstrom": 0.051, "structure_from_learned_potential": {"lattice_angstrom": [[9.567, 5.524, 0.0], [-9.567, 5.524, 0.0], [0.0, 0.0, 45.668]], "sites_fractional": [["Ga", 0.9996, 0.4995, 0.6153], ["Ga", 0.1652, 0.8315, 0.606], ["Ga", 0.0035, 0.9997, 0.6121], ["Ga", 0.1682, 0.3347, 0.6137], ["Ga", 0.3388, 0.668, 0.6147], ["Ga", 0.3356, 0.1677, 0.6162], ["Ga", 0.501, 0.5001, 0.6158], ["Ga", 0.6726, 0.8326, 0.6151], ["Ga", 0.5034, 0.9981, 0.6173], ["Ga", 0.6654, 0.3298, 0.6147], ["Ga", 0.8308, 0.6569, 0.615], ["Ga", 0.8371, 0.1721, 0.6149], ["N", 0.1689, 0.6656, 0.6004], ["N", 0.3356, 0.9999, 0.6017], ["N", 0.1713, 0.1681, 0.6002], ["N", 0.3357, 0.5008, 0.6002], ["N", 0.5053, 0.8346, 0.6012], ["N", 0.4991, 0.3322, 0.601], ["N", 0.6681, 0.6653, 0.6006], ["N", 0.8361, 0.0022, 0.6008], ["N", 0.6646, 0.1628, 0.6006], ["N", 0.8333, 0.4942, 0.5999], ["N", 0.997, 0.8282, 0.5989], ["N", 0.0027, 0.3359, 0.5999], ["Ga", 0.1667, 0.6639, 0.5568], ["Ga", 0.3364, 0.0027, 0.5573], ["Ga", 0.1681, 0.1676, 0.5575], ["Ga", 0.3342, 0.4999, 0.5578], ["Ga", 0.5012, 0.834, 0.5582], ["Ga", 0.5002, 0.3339, 0.5582], ["Ga", 0.6664, 0.6663, 0.558], ["Ga", 0.8328, 0.0004, 0.5578], ["Ga", 0.6665, 0.1663, 0.5581], ["Ga", 0.8332, 0.499, 0.5577], ["Ga", 0.9974, 0.8322, 0.5562], ["Ga", 0.0001, 0.3334, 0.5576], ["N", 0.0, 0.5, 0.5435], ["N", 0.1667, 0.8333, 0.5435], ["N", 0.0, 0.0, 0.5435], ["N", 0.1667, 0.3333, 0.5435], ["N", 0.3333, 0.6667, 0.5435], ["N", 0.3333, 0.1667, 0.5435], ["N", 0.5, 0.5, 0.5435], ["N", 0.6667, 0.8333, 0.5435], ["N", 0.5, 0.0, 0.5435], ["N", 0.6667, 0.3333, 0.5435], ["N", 0.8333, 0.6667, 0.5435], ["N", 0.8333, 0.1667, 0.5435], ["Ga", 0.0, 0.5, 0.5006], ["Ga", 0.1667, 0.8333, 0.5006], ["Ga", 0.0, 0.0, 0.5006], ["Ga", 0.1667, 0.3333, 0.5006], ["Ga", 0.3333, 0.6667, 0.5006], ["Ga", 0.3333, 0.1667, 0.5006], ["Ga", 0.5, 0.5, 0.5006], ["Ga", 0.6667, 0.8333, 0.5006], ["Ga", 0.5, 0.0, 0.5006], ["Ga", 0.6667, 0.3333, 0.5006], ["Ga", 0.8333, 0.6667, 0.5006], ["Ga", 0.8333, 0.1667, 0.5006], ["N", 0.1667, 0.6667, 0.4866], ["N", 0.3333, 1.0, 0.4866], ["N", 0.1667, 0.1667, 0.4866], ["N", 0.3333, 0.5, 0.4866], ["N", 0.5, 0.8333, 0.4866], ["N", 0.5, 0.3333, 0.4866], ["N", 0.6667, 0.6667, 0.4866], ["N", 0.8333, 1.0, 0.4866], ["N", 0.6667, 0.1667, 0.4866], ["N", 0.8333, 0.5, 0.4866], ["N", 0.0, 0.8333, 0.4866], ["N", 1.0, 0.3333, 0.4866], ["Ga", 0.1667, 0.6667, 0.4438], ["Ga", 0.3333, 1.0, 0.4438], ["Ga", 0.1667, 0.1667, 0.4438], ["Ga", 0.3333, 0.5, 0.4438], ["Ga", 0.5, 0.8333, 0.4438], ["Ga", 0.5, 0.3333, 0.4438], ["Ga", 0.6667, 0.6667, 0.4438], ["Ga", 0.8333, 1.0, 0.4438], ["Ga", 0.6667, 0.1667, 0.4438], ["Ga", 0.8333, 0.5, 0.4438], ["Ga", 0.0, 0.8333, 0.4438], ["Ga", 1.0, 0.3333, 0.4438], ["N", 0.0, 0.5, 0.4298], ["N", 0.1667, 0.8333, 0.4298], ["N", 0.0, 0.0, 0.4298], ["N", 0.1667, 0.3333, 0.4298], ["N", 0.3333, 0.6667, 0.4298], ["N", 0.3333, 0.1667, 0.4298], ["N", 0.5, 0.5, 0.4298], ["N", 0.6667, 0.8333, 0.4298], ["N", 0.5, 0.0, 0.4298], ["N", 0.6667, 0.3333, 0.4298], ["N", 0.8333, 0.6667, 0.4298], ["N", 0.8333, 0.1667, 0.4298], ["Ga", 0.0, 0.5, 0.3869], ["Ga", 0.1667, 0.8333, 0.3869], ["Ga", 0.0, 0.0, 0.3869], ["Ga", 0.1667, 0.3333, 0.3869], ["Ga", 0.3333, 0.6667, 0.3869], ["Ga", 0.3333, 0.1667, 0.3869], ["Ga", 0.5, 0.5, 0.3869], ["Ga", 0.6667, 0.8333, 0.3869], ["Ga", 0.5, 0.0, 0.3869], ["Ga", 0.6667, 0.3333, 0.3869], ["Ga", 0.8333, 0.6667, 0.3869], ["Ga", 0.8333, 0.1667, 0.3869], ["N", 0.1667, 0.6667, 0.3729], ["N", 0.3333, 1.0, 0.3729], ["N", 0.1667, 0.1667, 0.3729], ["N", 0.3333, 0.5, 0.3729], ["N", 0.5, 0.8333, 0.3729], ["N", 0.5, 0.3333, 0.3729], ["N", 0.6667, 0.6667, 0.3729], ["N", 0.8333, 1.0, 0.3729], ["N", 0.6667, 0.1667, 0.3729], ["N", 0.8333, 0.5, 0.3729], ["N", 0.0, 0.8333, 0.3729], ["N", 1.0, 0.3333, 0.3729], ["H", 0.3333, 1.0, 0.3505], ["H", 0.1667, 0.1667, 0.3505], ["H", 0.3333, 0.5, 0.3505], ["H", 0.5, 0.8333, 0.3505], ["H", 0.6667, 0.6667, 0.3505], ["H", 0.6667, 0.1667, 0.3505], ["H", 0.8333, 0.5, 0.3505], ["H", 0.0, 0.8333, 0.3505], ["H", 1.0, 0.3333, 0.3505], ["Ga", 0.9996, 0.4993, 0.0006], ["Ga", 0.1654, 0.8329, 0.0008], ["Ga", 0.0001, 0.9997, 0.9994], ["Ga", 0.1651, 0.333, 0.9989], ["Ga", 0.335, 0.6642, 0.9996], ["Ga", 0.3326, 0.168, 0.9994], ["Ga", 0.4959, 0.4968, 0.9991], ["Ga", 0.6657, 0.8418, 0.9989], ["Ga", 0.495, 0.998, 0.0012], ["Ga", 0.6689, 0.3326, 0.0005], ["Ga", 0.8323, 0.6673, 0.0006], ["Ga", 0.8316, 0.1667, 0.0007], ["N", 0.1681, 0.6669, 0.0138], ["N", 0.3295, 0.0002, 0.0144], ["N", 0.1654, 0.1667, 0.0135], ["N", 0.3314, 0.497, 0.0138], ["N", 0.4972, 0.8317, 0.0143], ["N", 0.5012, 0.3342, 0.0137], ["N", 0.663, 0.6688, 0.0123], ["N", 0.8346, 0.0004, 0.014], ["N", 0.6641, 0.1643, 0.0146], ["N", 0.8341, 0.5019, 0.0143], ["N", 0.9995, 0.8337, 0.0141], ["N", 0.9994, 0.3333, 0.0141], ["Ga", 0.1673, 0.6668, 0.0567], ["Ga", 0.3329, 0.0004, 0.0569], ["Ga", 0.1666, 0.1667, 0.0563], ["Ga", 0.3331, 0.4994, 0.0566], ["Ga", 0.4998, 0.8328, 0.0568], ["Ga", 0.5001, 0.3335, 0.0565], ["Ga", 0.6657, 0.667, 0.056], ["Ga", 0.8336, 0.9997, 0.0567], ["Ga", 0.6665, 0.1664, 0.0571], ["Ga", 0.8336, 0.5003, 0.0569], ["Ga", 0.0002, 0.8338, 0.0569], ["Ga", 0.0003, 0.3333, 0.0568], ["N", 0.0, 0.5, 0.0709], ["N", 0.1667, 0.8333, 0.0709], ["N", 0.0, 0.0, 0.0709], ["N", 0.1667, 0.3333, 0.0709], ["N", 0.3333, 0.6667, 0.0709], ["N", 0.3333, 0.1667, 0.0709], ["N", 0.5, 0.5, 0.0709], ["N", 0.6667, 0.8333, 0.0709], ["N", 0.5, 0.0, 0.0709], ["N", 0.6667, 0.3333, 0.0709], ["N", 0.8333, 0.6667, 0.0709], ["N", 0.8333, 0.1667, 0.0709], ["Ga", 0.0, 0.5, 0.1137], ["Ga", 0.1667, 0.8333, 0.1137], ["Ga", 0.0, 0.0, 0.1137], ["Ga", 0.1667, 0.3333, 0.1137], ["Ga", 0.3333, 0.6667, 0.1137], ["Ga", 0.3333, 0.1667, 0.1137], ["Ga", 0.5, 0.5, 0.1137], ["Ga", 0.6667, 0.8333, 0.1137], ["Ga", 0.5, 0.0, 0.1137], ["Ga", 0.6667, 0.3333, 0.1137], ["Ga", 0.8333, 0.6667, 0.1137], ["Ga", 0.8333, 0.1667, 0.1137], ["N", 0.1667, 0.6667, 0.1278], ["N", 0.3333, 1.0, 0.1278], ["N", 0.1667, 0.1667, 0.1278], ["N", 0.3333, 0.5, 0.1278], ["N", 0.5, 0.8333, 0.1278], ["N", 0.5, 0.3333, 0.1278], ["N", 0.6667, 0.6667, 0.1278], ["N", 0.8333, 1.0, 0.1278], ["N", 0.6667, 0.1667, 0.1278], ["N", 0.8333, 0.5, 0.1278], ["N", 0.0, 0.8333, 0.1278], ["N", 1.0, 0.3333, 0.1278], ["Ga", 0.1667, 0.6667, 0.1706], ["Ga", 0.3333, 1.0, 0.1706], ["Ga", 0.1667, 0.1667, 0.1706], ["Ga", 0.3333, 0.5, 0.1706], ["Ga", 0.5, 0.8333, 0.1706], ["Ga", 0.5, 0.3333, 0.1706], ["Ga", 0.6667, 0.6667, 0.1706], ["Ga", 0.8333, 1.0, 0.1706], ["Ga", 0.6667, 0.1667, 0.1706], ["Ga", 0.8333, 0.5, 0.1706], ["Ga", 0.0, 0.8333, 0.1706], ["Ga", 1.0, 0.3333, 0.1706], ["N", 0.0, 0.5, 0.1846], ["N", 0.1667, 0.8333, 0.1846], ["N", 0.0, 0.0, 0.1846], ["N", 0.1667, 0.3333, 0.1846], ["N", 0.3333, 0.6667, 0.1846], ["N", 0.3333, 0.1667, 0.1846], ["N", 0.5, 0.5, 0.1846], ["N", 0.6667, 0.8333, 0.1846], ["N", 0.5, 0.0, 0.1846], ["N", 0.6667, 0.3333, 0.1846], ["N", 0.8333, 0.6667, 0.1846], ["N", 0.8333, 0.1667, 0.1846], ["Ga", 0.0, 0.5, 0.2275], ["Ga", 0.1667, 0.8333, 0.2275], ["Ga", 0.0, 0.0, 0.2275], ["Ga", 0.1667, 0.3333, 0.2275], ["Ga", 0.3333, 0.6667, 0.2275], ["Ga", 0.3333, 0.1667, 0.2275], ["Ga", 0.5, 0.5, 0.2275], ["Ga", 0.6667, 0.8333, 0.2275], ["Ga", 0.5, 0.0, 0.2275], ["Ga", 0.6667, 0.3333, 0.2275], ["Ga", 0.8333, 0.6667, 0.2275], ["Ga", 0.8333, 0.1667, 0.2275], ["N", 0.1667, 0.6667, 0.2415], ["N", 0.3333, 1.0, 0.2415], ["N", 0.1667, 0.1667, 0.2415], ["N", 0.3333, 0.5, 0.2415], ["N", 0.5, 0.8333, 0.2415], ["N", 0.5, 0.3333, 0.2415], ["N", 0.6667, 0.6667, 0.2415], ["N", 0.8333, 1.0, 0.2415], ["N", 0.6667, 0.1667, 0.2415], ["N", 0.8333, 0.5, 0.2415], ["N", 0.0, 0.8333, 0.2415], ["N", 1.0, 0.3333, 0.2415], ["H", 0.3333, 1.0, 0.2638], ["H", 0.1667, 0.1667, 0.2638], ["H", 0.3333, 0.5, 0.2638], ["H", 0.5, 0.8333, 0.2638], ["H", 0.6667, 0.6667, 0.2638], ["H", 0.6667, 0.1667, 0.2638], ["H", 0.8333, 0.5, 0.2638], ["H", 0.0, 0.8333, 0.2638], ["H", 1.0, 0.3333, 0.2638], ["O", 0.0024, 0.9947, 0.9579], ["O", 0.2027, 0.5496, 0.9019], ["Y", 0.021, 0.3629, 0.871], ["Y", 0.6928, 0.0173, 0.6816], ["O", 0.5609, 0.7543, 0.7748], ["O", 0.8737, 0.7525, 0.722], ["Y", 0.0613, 0.8183, 0.7479], ["Zr", 0.5547, 0.8226, 0.8143], ["Y", 0.3286, 0.0061, 0.9324], ["Y", 0.8289, 0.3615, 0.6822], ["Y", 0.6467, 0.0414, 0.9332], ["O", 0.0139, 0.219, 0.8325], ["Y", 0.3624, 0.4729, 0.7467], ["O", 0.6561, 0.324, 0.6547], ["O", 0.8541, 0.2564, 0.7672], ["O", 0.8286, 0.8071, 0.9063], ["O", 0.3442, 0.173, 0.9594], ["O", 0.0073, 0.6658, 0.9125], ["O", 0.6882, 0.3382, 0.9606], ["O", 0.0102, 0.51, 0.9599], ["O", 0.2993, 0.8182, 0.9076], ["Y", 0.6011, 0.1337, 0.8644], ["O", 0.0665, 0.5726, 0.8522], ["O", 0.6537, 0.4596, 0.8409], ["Y", 0.5079, 0.6719, 0.6832], ["Y", 0.7308, 0.5463, 0.7493], ["Y", 0.1009, 0.7817, 0.8711], ["O", 0.4775, 0.9869, 0.9612], ["O", 0.3, 0.2876, 0.8229], ["O", 0.4513, 0.1274, 0.778], ["O", 0.9621, 0.5862, 0.7463], ["O", 0.3359, 0.1599, 0.6576], ["O", 0.8349, 0.6861, 0.9601], ["Y", 0.6418, 0.223, 0.7476], ["Y", 0.2476, 0.1756, 0.8693], ["Y", 0.3127, 0.1628, 0.7449], ["O", 0.4629, 0.1482, 0.7144], ["O", 0.4949, 0.9837, 0.6578], ["O", 0.1108, 0.0056, 0.8346], ["Y", 0.5201, 0.3541, 0.685], ["Zr", 0.4007, 0.7479, 0.8809], ["Y", 0.8783, 0.8217, 0.6781], ["O", 0.8697, 0.9965, 0.7082], ["O", 0.6953, 0.5098, 0.9098], ["O", 0.6913, 0.835, 0.6566], ["O", 0.0143, 0.4459, 0.8034], ["O", 0.391, 0.6675, 0.8385], ["O", 0.011, 0.5077, 0.6557], ["Zr", 0.849, 0.1988, 0.8098], ["Zr", 0.9808, 0.8303, 0.9322], ["O", 0.5744, 0.8606, 0.7165], ["O", 0.3412, 0.6651, 0.6546], ["Y", 0.3908, 0.7792, 0.7467], ["O", 0.0388, 0.3805, 0.719], ["O", 0.2527, 0.8346, 0.7259], ["O", 0.4888, 0.4917, 0.9577], ["O", 0.8389, 0.6469, 0.654], ["Zr", 0.1249, 0.163, 0.8023], ["Zr", 0.178, 0.6595, 0.9372], ["O", 0.159, 0.8256, 0.959], ["Y", 0.7319, 0.8232, 0.7426], ["O", 0.7579, 0.1784, 0.7142], ["O", 0.1585, 0.3251, 0.9583], ["O", 0.6567, 0.0366, 0.8208], ["Zr", 0.2063, 0.6498, 0.8158], ["Y", 0.8625, 0.5123, 0.824], ["Y", 0.6831, 0.6229, 0.8704], ["O", 0.1643, 0.3322, 0.654], ["O", 0.1581, 0.0095, 0.7113], ["O", 0.4289, 0.1395, 0.8432], ["Y", 0.9934, 0.1675, 0.9343], ["Zr", 0.0317, 0.4692, 0.7591], ["O", 0.8357, 0.1932, 0.6546], ["O", 0.1032, 0.7425, 0.8002], ["O", 0.3214, 0.319, 0.7103], ["O", 0.691, 0.7832, 0.8359], ["Y", 0.1733, 0.4991, 0.6797], ["O", 0.0283, 0.9878, 0.6512], ["O", 0.2921, 0.8288, 0.8483], ["O", 0.5895, 0.6084, 0.7226], ["O", 0.6603, 0.8651, 0.9584], ["O", 0.7243, 0.3984, 0.7845], ["O", 0.3233, 0.6416, 0.959], ["O", 0.1204, 0.2578, 0.8943], ["O", 0.5346, 0.1508, 0.9096], ["Y", 0.8433, 0.445, 0.9275], ["O", 0.3914, 0.3346, 0.898], ["O", 0.1564, 0.0151, 0.7776], ["O", 0.8358, 0.7403, 0.7773], ["O", 0.4844, 0.3862, 0.7638], ["O", 0.1632, 0.2647, 0.7625], ["Y", 0.3311, 0.9779, 0.6878], ["O", 0.8991, 0.0462, 0.7859], ["Y", 0.8951, 0.8509, 0.817], ["Y", 0.2976, 0.9711, 0.81], ["Y", 0.3088, 0.4478, 0.9231], ["O", 0.5019, 0.5037, 0.6561], ["O", 0.7003, 0.3975, 0.7153], ["Y", 0.6511, 0.6894, 0.9374], ["O", 0.8969, 0.7043, 0.849], ["O", 0.8078, 0.2965, 0.8439], ["O", 0.5718, 0.9356, 0.885], ["O", 0.2387, 0.5765, 0.7713], ["O", 0.1491, 0.9702, 0.9017], ["O", 0.8287, 0.1611, 0.9606], ["O", 0.3828, 0.834, 0.7944], ["Y", 0.5221, 0.3313, 0.9326], ["Y", 0.1584, 0.1627, 0.6791], ["O", 0.331, 0.6019, 0.7144], ["Y", 0.5125, 0.3208, 0.8085], ["Y", 0.9449, 0.167, 0.7381], ["O", 0.4992, 0.6467, 0.8995], ["O", 0.8608, 0.2692, 0.905]]}, "structure_after_r2scan": {"lattice_angstrom": [[9.567, 5.524, 0.0], [-9.567, 5.524, 0.0], [0.0, 0.0, 45.668]], "sites_fractional": [["Ga", 0.9985, 0.4994, 0.6155], ["Ga", 0.1643, 0.8315, 0.6062], ["Ga", 0.003, 0.0004, 0.6123], ["Ga", 0.1674, 0.3355, 0.6136], ["Ga", 0.3379, 0.6677, 0.6149], ["Ga", 0.3354, 0.168, 0.6161], ["Ga", 0.5008, 0.5001, 0.6159], ["Ga", 0.6716, 0.8323, 0.6154], ["Ga", 0.5021, 0.9981, 0.6173], ["Ga", 0.6654, 0.3306, 0.6151], ["Ga", 0.8317, 0.6591, 0.6151], ["Ga", 0.8358, 0.1714, 0.6153], ["N", 0.1682, 0.6654, 0.6005], ["N", 0.335, 0.0001, 0.6016], ["N", 0.171, 0.1688, 0.6002], ["N", 0.3356, 0.501, 0.6002], ["N", 0.5046, 0.8345, 0.6013], ["N", 0.4994, 0.3327, 0.601], ["N", 0.6678, 0.6655, 0.6007], ["N", 0.8351, 0.0021, 0.601], ["N", 0.6642, 0.1633, 0.6009], ["N", 0.8329, 0.4953, 0.6001], ["N", 0.9972, 0.8298, 0.5988], ["N", 0.0012, 0.3355, 0.6], ["Ga", 0.1667, 0.6638, 0.557], ["Ga", 0.3364, 0.0027, 0.5574], ["Ga", 0.1681, 0.1678, 0.5576], ["Ga", 0.3342, 0.5, 0.5579], ["Ga", 0.5012, 0.834, 0.5584], ["Ga", 0.5003, 0.334, 0.5583], ["Ga", 0.6663, 0.6664, 0.5581], ["Ga", 0.8326, 0.0005, 0.558], ["Ga", 0.6665, 0.1665, 0.5583], ["Ga", 0.833, 0.4991, 0.5579], ["Ga", 0.9973, 0.8323, 0.5563], ["Ga", 0.9998, 0.3333, 0.5577], ["N", 0.0, 0.5, 0.5435], ["N", 0.1667, 0.8333, 0.5435], ["N", 0.0, 0.0, 0.5435], ["N", 0.1667, 0.3333, 0.5435], ["N", 0.3333, 0.6667, 0.5435], ["N", 0.3333, 0.1667, 0.5435], ["N", 0.5, 0.5, 0.5435], ["N", 0.6667, 0.8333, 0.5435], ["N", 0.5, 0.0, 0.5435], ["N", 0.6667, 0.3333, 0.5435], ["N", 0.8333, 0.6667, 0.5435], ["N", 0.8333, 0.1667, 0.5435], ["Ga", 0.0, 0.5, 0.5006], ["Ga", 0.1667, 0.8333, 0.5006], ["Ga", 0.0, 0.0, 0.5006], ["Ga", 0.1667, 0.3333, 0.5006], ["Ga", 0.3333, 0.6667, 0.5006], ["Ga", 0.3333, 0.1667, 0.5006], ["Ga", 0.5, 0.5, 0.5006], ["Ga", 0.6667, 0.8333, 0.5006], ["Ga", 0.5, 0.0, 0.5006], ["Ga", 0.6667, 0.3333, 0.5006], ["Ga", 0.8333, 0.6667, 0.5006], ["Ga", 0.8333, 0.1667, 0.5006], ["N", 0.1667, 0.6667, 0.4866], ["N", 0.3333, 1.0, 0.4866], ["N", 0.1667, 0.1667, 0.4866], ["N", 0.3333, 0.5, 0.4866], ["N", 0.5, 0.8333, 0.4866], ["N", 0.5, 0.3333, 0.4866], ["N", 0.6667, 0.6667, 0.4866], ["N", 0.8333, 1.0, 0.4866], ["N", 0.6667, 0.1667, 0.4866], ["N", 0.8333, 0.5, 0.4866], ["N", 0.0, 0.8333, 0.4866], ["N", 1.0, 0.3333, 0.4866], ["Ga", 0.1667, 0.6667, 0.4438], ["Ga", 0.3333, 1.0, 0.4438], ["Ga", 0.1667, 0.1667, 0.4438], ["Ga", 0.3333, 0.5, 0.4438], ["Ga", 0.5, 0.8333, 0.4438], ["Ga", 0.5, 0.3333, 0.4438], ["Ga", 0.6667, 0.6667, 0.4438], ["Ga", 0.8333, 1.0, 0.4438], ["Ga", 0.6667, 0.1667, 0.4438], ["Ga", 0.8333, 0.5, 0.4438], ["Ga", 0.0, 0.8333, 0.4438], ["Ga", 1.0, 0.3333, 0.4438], ["N", 0.0, 0.5, 0.4298], ["N", 0.1667, 0.8333, 0.4298], ["N", 0.0, 0.0, 0.4298], ["N", 0.1667, 0.3333, 0.4298], ["N", 0.3333, 0.6667, 0.4298], ["N", 0.3333, 0.1667, 0.4298], ["N", 0.5, 0.5, 0.4298], ["N", 0.6667, 0.8333, 0.4298], ["N", 0.5, 0.0, 0.4298], ["N", 0.6667, 0.3333, 0.4298], ["N", 0.8333, 0.6667, 0.4298], ["N", 0.8333, 0.1667, 0.4298], ["Ga", 0.0, 0.5, 0.3869], ["Ga", 0.1667, 0.8333, 0.3869], ["Ga", 0.0, 0.0, 0.3869], ["Ga", 0.1667, 0.3333, 0.3869], ["Ga", 0.3333, 0.6667, 0.3869], ["Ga", 0.3333, 0.1667, 0.3869], ["Ga", 0.5, 0.5, 0.3869], ["Ga", 0.6667, 0.8333, 0.3869], ["Ga", 0.5, 0.0, 0.3869], ["Ga", 0.6667, 0.3333, 0.3869], ["Ga", 0.8333, 0.6667, 0.3869], ["Ga", 0.8333, 0.1667, 0.3869], ["N", 0.1667, 0.6667, 0.3729], ["N", 0.3333, 1.0, 0.3729], ["N", 0.1667, 0.1667, 0.3729], ["N", 0.3333, 0.5, 0.3729], ["N", 0.5, 0.8333, 0.3729], ["N", 0.5, 0.3333, 0.3729], ["N", 0.6667, 0.6667, 0.3729], ["N", 0.8333, 1.0, 0.3729], ["N", 0.6667, 0.1667, 0.3729], ["N", 0.8333, 0.5, 0.3729], ["N", 0.0, 0.8333, 0.3729], ["N", 1.0, 0.3333, 0.3729], ["H", 0.3333, 1.0, 0.3505], ["H", 0.1667, 0.1667, 0.3505], ["H", 0.3333, 0.5, 0.3505], ["H", 0.5, 0.8333, 0.3505], ["H", 0.6667, 0.6667, 0.3505], ["H", 0.6667, 0.1667, 0.3505], ["H", 0.8333, 0.5, 0.3505], ["H", 0.0, 0.8333, 0.3505], ["H", 1.0, 0.3333, 0.3505], ["Ga", 0.9996, 0.5003, 0.0005], ["Ga", 0.1656, 0.8338, 0.0007], ["Ga", 0.0002, 0.0007, 0.9993], ["Ga", 0.165, 0.3336, 0.9989], ["Ga", 0.3348, 0.6651, 0.9996], ["Ga", 0.333, 0.1686, 0.9996], ["Ga", 0.4957, 0.4974, 0.9991], ["Ga", 0.6655, 0.842, 0.999], ["Ga", 0.4951, 0.9988, 0.0011], ["Ga", 0.6692, 0.3338, 0.0005], ["Ga", 0.8324, 0.6683, 0.0004], ["Ga", 0.8312, 0.1668, 0.0005], ["N", 0.1682, 0.6678, 0.0138], ["N", 0.3297, 0.0008, 0.0145], ["N", 0.1657, 0.1677, 0.0135], ["N", 0.3313, 0.4978, 0.0138], ["N", 0.4973, 0.8326, 0.0143], ["N", 0.5015, 0.3352, 0.0138], ["N", 0.663, 0.6691, 0.0124], ["N", 0.8348, 0.001, 0.014], ["N", 0.6644, 0.1653, 0.0145], ["N", 0.8345, 0.503, 0.0143], ["N", 0.9998, 0.8347, 0.014], ["N", 0.9992, 0.3338, 0.0139], ["Ga", 0.1673, 0.667, 0.0566], ["Ga", 0.3328, 0.0004, 0.0569], ["Ga", 0.1665, 0.1669, 0.0563], ["Ga", 0.333, 0.4994, 0.0565], ["Ga", 0.4997, 0.833, 0.0568], ["Ga", 0.5002, 0.3337, 0.0565], ["Ga", 0.6657, 0.6671, 0.056], ["Ga", 0.8336, 0.9999, 0.0566], ["Ga", 0.6665, 0.1665, 0.0569], ["Ga", 0.8336, 0.5005, 0.0569], ["Ga", 0.0002, 0.8339, 0.0568], ["Ga", 0.0002, 0.3333, 0.0566], ["N", 0.0, 0.5, 0.0709], ["N", 0.1667, 0.8333, 0.0709], ["N", 0.0, 0.0, 0.0709], ["N", 0.1667, 0.3333, 0.0709], ["N", 0.3333, 0.6667, 0.0709], ["N", 0.3333, 0.1667, 0.0709], ["N", 0.5, 0.5, 0.0709], ["N", 0.6667, 0.8333, 0.0709], ["N", 0.5, 0.0, 0.0709], ["N", 0.6667, 0.3333, 0.0709], ["N", 0.8333, 0.6667, 0.0709], ["N", 0.8333, 0.1667, 0.0709], ["Ga", 0.0, 0.5, 0.1137], ["Ga", 0.1667, 0.8333, 0.1137], ["Ga", 0.0, 0.0, 0.1137], ["Ga", 0.1667, 0.3333, 0.1137], ["Ga", 0.3333, 0.6667, 0.1137], ["Ga", 0.3333, 0.1667, 0.1137], ["Ga", 0.5, 0.5, 0.1137], ["Ga", 0.6667, 0.8333, 0.1137], ["Ga", 0.5, 0.0, 0.1137], ["Ga", 0.6667, 0.3333, 0.1137], ["Ga", 0.8333, 0.6667, 0.1137], ["Ga", 0.8333, 0.1667, 0.1137], ["N", 0.1667, 0.6667, 0.1278], ["N", 0.3333, 1.0, 0.1278], ["N", 0.1667, 0.1667, 0.1278], ["N", 0.3333, 0.5, 0.1278], ["N", 0.5, 0.8333, 0.1278], ["N", 0.5, 0.3333, 0.1278], ["N", 0.6667, 0.6667, 0.1278], ["N", 0.8333, 1.0, 0.1278], ["N", 0.6667, 0.1667, 0.1278], ["N", 0.8333, 0.5, 0.1278], ["N", 0.0, 0.8333, 0.1278], ["N", 1.0, 0.3333, 0.1278], ["Ga", 0.1667, 0.6667, 0.1706], ["Ga", 0.3333, 1.0, 0.1706], ["Ga", 0.1667, 0.1667, 0.1706], ["Ga", 0.3333, 0.5, 0.1706], ["Ga", 0.5, 0.8333, 0.1706], ["Ga", 0.5, 0.3333, 0.1706], ["Ga", 0.6667, 0.6667, 0.1706], ["Ga", 0.8333, 1.0, 0.1706], ["Ga", 0.6667, 0.1667, 0.1706], ["Ga", 0.8333, 0.5, 0.1706], ["Ga", 0.0, 0.8333, 0.1706], ["Ga", 1.0, 0.3333, 0.1706], ["N", 0.0, 0.5, 0.1846], ["N", 0.1667, 0.8333, 0.1846], ["N", 0.0, 0.0, 0.1846], ["N", 0.1667, 0.3333, 0.1846], ["N", 0.3333, 0.6667, 0.1846], ["N", 0.3333, 0.1667, 0.1846], ["N", 0.5, 0.5, 0.1846], ["N", 0.6667, 0.8333, 0.1846], ["N", 0.5, 0.0, 0.1846], ["N", 0.6667, 0.3333, 0.1846], ["N", 0.8333, 0.6667, 0.1846], ["N", 0.8333, 0.1667, 0.1846], ["Ga", 0.0, 0.5, 0.2275], ["Ga", 0.1667, 0.8333, 0.2275], ["Ga", 0.0, 0.0, 0.2275], ["Ga", 0.1667, 0.3333, 0.2275], ["Ga", 0.3333, 0.6667, 0.2275], ["Ga", 0.3333, 0.1667, 0.2275], ["Ga", 0.5, 0.5, 0.2275], ["Ga", 0.6667, 0.8333, 0.2275], ["Ga", 0.5, 0.0, 0.2275], ["Ga", 0.6667, 0.3333, 0.2275], ["Ga", 0.8333, 0.6667, 0.2275], ["Ga", 0.8333, 0.1667, 0.2275], ["N", 0.1667, 0.6667, 0.2415], ["N", 0.3333, 1.0, 0.2415], ["N", 0.1667, 0.1667, 0.2415], ["N", 0.3333, 0.5, 0.2415], ["N", 0.5, 0.8333, 0.2415], ["N", 0.5, 0.3333, 0.2415], ["N", 0.6667, 0.6667, 0.2415], ["N", 0.8333, 1.0, 0.2415], ["N", 0.6667, 0.1667, 0.2415], ["N", 0.8333, 0.5, 0.2415], ["N", 0.0, 0.8333, 0.2415], ["N", 1.0, 0.3333, 0.2415], ["H", 0.3333, 1.0, 0.2638], ["H", 0.1667, 0.1667, 0.2638], ["H", 0.3333, 0.5, 0.2638], ["H", 0.5, 0.8333, 0.2638], ["H", 0.6667, 0.6667, 0.2638], ["H", 0.6667, 0.1667, 0.2638], ["H", 0.8333, 0.5, 0.2638], ["H", 0.0, 0.8333, 0.2638], ["H", 1.0, 0.3333, 0.2638], ["O", 0.0027, 0.9971, 0.958], ["O", 0.2039, 0.5527, 0.9016], ["Y", 0.0191, 0.3634, 0.8708], ["Y", 0.6851, 0.013, 0.682], ["O", 0.5509, 0.7471, 0.7748], ["O", 0.8684, 0.7506, 0.7222], ["Y", 0.0559, 0.818, 0.7479], ["Zr", 0.5483, 0.8195, 0.8141], ["Y", 0.3282, 0.008, 0.932], ["Y", 0.8273, 0.3571, 0.6829], ["Y", 0.6436, 0.038, 0.9331], ["O", 0.0082, 0.2147, 0.8327], ["Y", 0.3605, 0.474, 0.7474], ["O", 0.6571, 0.3268, 0.655], ["O", 0.8488, 0.2548, 0.7674], ["O", 0.8284, 0.8098, 0.9065], ["O", 0.3453, 0.1732, 0.9597], ["O", 0.0073, 0.6681, 0.9126], ["O", 0.6889, 0.3421, 0.9607], ["O", 0.0096, 0.5127, 0.96], ["O", 0.3005, 0.8206, 0.9079], ["Y", 0.5953, 0.1312, 0.864], ["O", 0.0626, 0.5729, 0.8523], ["O", 0.6493, 0.457, 0.8412], ["Y", 0.5039, 0.6684, 0.6836], ["Y", 0.7269, 0.5448, 0.7496], ["Y", 0.0967, 0.7818, 0.8707], ["O", 0.4771, 0.9887, 0.9613], ["O", 0.2945, 0.2862, 0.8225], ["O", 0.4457, 0.1264, 0.7781], ["O", 0.9592, 0.5863, 0.7479], ["O", 0.336, 0.1615, 0.6575], ["O", 0.835, 0.6875, 0.9601], ["Y", 0.6362, 0.2217, 0.7481], ["Y", 0.242, 0.1752, 0.8693], ["Y", 0.3083, 0.163, 0.7451], ["O", 0.4584, 0.1489, 0.7145], ["O", 0.4901, 0.9839, 0.6578], ["O", 0.1071, 0.0051, 0.8345], ["Y", 0.5203, 0.3545, 0.6856], ["Zr", 0.3964, 0.7467, 0.8808], ["Y", 0.8788, 0.8279, 0.6789], ["O", 0.8593, 0.992, 0.709], ["O", 0.6933, 0.5123, 0.91], ["O", 0.6873, 0.8335, 0.6568], ["O", 0.0101, 0.4433, 0.8037], ["O", 0.3845, 0.6643, 0.838], ["O", 0.0073, 0.5051, 0.6558], ["Zr", 0.8444, 0.1965, 0.81], ["Zr", 0.9811, 0.8334, 0.9322], ["O", 0.5674, 0.8563, 0.7168], ["O", 0.3387, 0.6633, 0.6548], ["Y", 0.384, 0.7777, 0.7466], ["O", 0.029, 0.3793, 0.7183], ["O", 0.248, 0.836, 0.7259], ["O", 0.4875, 0.4918, 0.9577], ["O", 0.8474, 0.6585, 0.654], ["Zr", 0.1191, 0.1616, 0.8022], ["Zr", 0.1772, 0.6611, 0.937], ["O", 0.1597, 0.8282, 0.959], ["Y", 0.7261, 0.8206, 0.7431], ["O", 0.7498, 0.173, 0.7147], ["O", 0.1573, 0.3264, 0.9583], ["O", 0.651, 0.0344, 0.8202], ["Zr", 0.2009, 0.649, 0.8156], ["Y", 0.8578, 0.5103, 0.8242], ["Y", 0.6782, 0.6219, 0.8702], ["O", 0.1636, 0.3347, 0.6538], ["O", 0.1524, 0.0095, 0.7108], ["O", 0.4237, 0.1392, 0.8431], ["Y", 0.9928, 0.1705, 0.9338], ["Zr", 0.0261, 0.4656, 0.7592], ["O", 0.8319, 0.1883, 0.6551], ["O", 0.0974, 0.744, 0.8016], ["O", 0.3199, 0.3206, 0.7104], ["O", 0.6862, 0.7823, 0.8355], ["Y", 0.17, 0.4988, 0.68], ["O", 0.027, 0.9924, 0.6514], ["O", 0.291, 0.8295, 0.8486], ["O", 0.5848, 0.605, 0.7229], ["O", 0.6582, 0.8626, 0.9586], ["O", 0.7191, 0.3956, 0.7849], ["O", 0.322, 0.6439, 0.959], ["O", 0.1206, 0.2612, 0.8941], ["O", 0.5359, 0.1516, 0.9096], ["Y", 0.8427, 0.4476, 0.9275], ["O", 0.3883, 0.3312, 0.8984], ["O", 0.1512, 0.0143, 0.7774], ["O", 0.8292, 0.7385, 0.7775], ["O", 0.4804, 0.3836, 0.7638], ["O", 0.1578, 0.2651, 0.7624], ["Y", 0.3267, 0.9788, 0.688], ["O", 0.8942, 0.0453, 0.7856], ["Y", 0.8917, 0.8494, 0.8171], ["Y", 0.2932, 0.9706, 0.8102], ["Y", 0.3079, 0.4481, 0.9228], ["O", 0.5011, 0.5022, 0.6562], ["O", 0.6992, 0.396, 0.7158], ["Y", 0.6504, 0.6886, 0.937], ["O", 0.8912, 0.7027, 0.8491], ["O", 0.8038, 0.2939, 0.8442], ["O", 0.5691, 0.9341, 0.8848], ["O", 0.2323, 0.5756, 0.7713], ["O", 0.1476, 0.9712, 0.9016], ["O", 0.826, 0.1583, 0.9605], ["O", 0.377, 0.8328, 0.7944], ["Y", 0.5217, 0.3318, 0.9326], ["Y", 0.1614, 0.1672, 0.6788], ["O", 0.3266, 0.6004, 0.7147], ["Y", 0.5073, 0.3194, 0.8088], ["Y", 0.9388, 0.1656, 0.7381], ["O", 0.4972, 0.6464, 0.8993], ["O", 0.8667, 0.2746, 0.9057]]}, "definitions": "The barrier for holes is the channel's valence edge less the insulator's, and that for electrons is the insulator's conduction edge less the channel's. By our own rule, the glass's valence edge passes over one filled level for every 20 anions, which in oxides usually puts it 0.2 to 0.7 eV under the highest, and with nitrogen can put it further. Its conduction edge passes over up to as many empty levels that are spread over fewer than ten atoms.", "run_times": ["r²SCAN and HSE06 on the channel's crystal (4 atoms): 11 s on 16 vCPUs (Intel Xeon).", "melt, quench and vibrations of the glass with PET-MAD, 6 runs (104 atoms): 812 to 2,100 s each on 4 vCPUs (AMD EPYC, Intel Xeon).", "r²SCAN relaxation of the glass in the DFT code, 6 runs (104 atoms): 89 to 534 s each on 16 vCPUs (AMD EPYC).", "levels of the glass in the DFT code, once with HSE06 and twice with dielectric-dependent PBE0, 6 runs (104 atoms): 220 to 393 s each on 16 vCPUs (AMD EPYC).", "melt and quench of the insulator on the channel with PET-MAD, 10 runs (281 atoms): 945 to 1,858 s each on 16 vCPUs (AMD EPYC, Intel Xeon).", "r²SCAN relaxation of the stack in the DFT code, 10 runs (371 atoms): 319 to 731 s each on 16 vCPUs (AMD EPYC, Intel Xeon)."]}